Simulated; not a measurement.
{"what": "The least recoil energy that knocks SiF₃ off a surface, as in sputtering and in the ion step of plasma atomic layer etching", "surface": "Si₀.₅Ge₀.₅(100)-(2×1), with one H on each dimer atom, then modified (added HF: 3 in the cell, or 2.4 per nm²)", "kick": "It's given to the group SiF₃, led by its Si, along the outward normal. All its atoms get the same velocity, whereas a real collision usually hits one. Of a recoil of the Si alone, only 33% would be the motion of the group as a whole, so its threshold could be quite different.", "series": "Other records change the material, its ending, the modifier, its coverage, the kicked atoms or the angle.", "method": "Born–Oppenheimer molecular dynamics in plane-wave PAW DFT, with r²SCAN in VASP, a cutoff of 400 eV and no dipole correction. It has a shifted 2×2 mesh, Gaussian smearing of 0.08 eV, whose free energy it follows, and the PAW files F, Ge, H and Si.", "search": "The kicked atoms are given one common velocity, and the rest start still, at 0 K. Velocity Verlet moves them on VASP's forces, with no thermostat and a time step that keeps each move under about 0.1 Å. As bonds stretch, the electrons are solved again from spin-polarised starts, and a lower state is taken. A trial near the threshold then goes back to about where that state became the lower. The energy that it still gains is added to the outward motion of the kicked atoms and their ligands. A trial ends once the leading atom has turned back, or has come clear, with whatever it carries, by 2.5 Å more than the covalent radii's sum and at least 4 Å, or by 0.8 Å less once it's over the whole slab and pulled by under 0.2 eV/Å. One that does neither in 1.6 ps or 700 steps, or that nears the slab's next image, counts as not leaving. One that is clear counts as leaving if it has energy to spare. That is its kinetic energy along the normal, less the binding that remains and the numerical drift of the total energy, of which a hot molecule, or one with atoms that weren't kicked, is charged only its rise's share. The binding comes from the slab and the fragment calculated apart, each neutral and as it stands. Kicks are tried until one that takes it off and one that doesn't lie within 6%. That assumes that a stronger kick never does less, which can fail where the atom runs into others or can take them with it. Where that seemed likely, a weaker kick was tried too.", "limits": "This is one site and one direction, and counts only the first flight. What leaves is taken to be neutral, and the electrons stay in their lowest state that was found. Their total spin is free to change, which a real flight may be too quick for, and would then cost more. There are no vibrations, which would spread the threshold, and no spin–orbit coupling, which would lower it for a heavy open-shell atom. It isn't the ion energy at which sputtering begins, since an ion passes on only part of its energy, and that has to be turned outwards.", "check_against_measurements": "Three thresholds in r²SCAN were checked against electron-beam damage. A threshold's largest part is the energy to free an atom, which was checked by 24 elements' cohesive energies, without zero-point or spin–orbit terms. In r²SCAN those are a mean of 0.36 eV (6%) off, and the differences between elements 0.51 eV (25%), of which 94% have the right sign. The three thresholds meet the marks that were set beforehand, and those differences miss theirs, of 20%. Neither check has a surface of this sort, so it's unchecked.", "slab": "F₃Ge₂₈H₂₇Si₂₈, over 122 Å². The slab was cut from the bulk crystal, with 7 atomic layers and an H-capped back. The lowest 2 layers and their H are held. Of the surface before its modification: The alloy is one random arrangement, with each layer half Ge and every dimer Si–Ge, whereas Ge gathers at a real face. The modified layer is the lowest, in r²SCAN+rVV10 in our DFT code, of those that learned potentials proposed after 4,929 trial structures. A plasma leaves a layer that is less ordered, and often thicker. Its lattice is r²SCAN+rVV10's, from our DFT code. Its free atoms were relaxed in r²SCAN in VASP, to a largest force of 0.03 eV/Å.", "threshold_in_r²SCAN": {"eV": 4.0, "between_eV": [3.875, 4.088], "found": "where the spare energy vanishes, by interpolation", "the_Si_leaves_just_above_it_as": "SiF₃", "ratio_to_the_frozen_removal_energy": 1.35}, "the_kicked_atoms": {"about": "In r²SCAN, before the kick. Bonds are judged by distance, up to 1.25 times the covalent radii's sum, but none is counted between a compound's cations, and only one for an H on a non-metal. Bader's charges scatter by about 0.1 e between like atoms, and divide a bond between the host's own atoms unreliably.", "kicked_mass_Da": 85.1, "depth_of_the_Si_under_the_highest_atom_Å": 1.01, "bonds_to_the_rest_Å": {"Si–Ge": [2.35]}, "bonds_within_the_group_Å": {"Si–F": [1.59, 1.59, 1.59]}, "Bader_charges_e": {"the_kicked_Si": 2.46, "the_whole_group": -0.06, "mean_of_the_atoms_that_hold_it": {"Ge": -0.18}}, "the_slab's_gap_on_these_k_points_eV": 1.86}, "frozen_removal_energy": {"about": "The energy to take the kicked atoms far away with every atom frozen, theirs and the slab's, as single points on the r²SCAN structure. The slab and the free atoms are each neutral, and each the lowest that a few starting spins led to. The other methods start from r²SCAN's electronic states, and only rVV10 has long-range dispersion. Nothing relaxes, so it's more than a desorption energy.", "eV": {"r²SCAN": 2.96, "r²SCAN+rVV10": 3.12, "PBEsol": 3.0, "RPBE": 2.55, "HSE06": 2.95}, "the_methods": "agree that it costs energy", "spread_eV": 0.58, "spread_%_of_r²SCAN's": 19.5, "moments_in_r²SCAN_μB": {"free SiF₃": 1, "the slab that is left": 1.0}}, "trials_in_r²SCAN": [{"kick_eV": 3.875, "outcome": "SiF₃ comes clear, but would fall back", "after_fs": 241, "steps_calculated": 161, "highest_rise_of_the_group's_centre_Å": 2.67, "kinetic_energy_along_the_normal_eV": 0.0, "binding_that_remains_eV": 0.18, "spare_eV": -0.21, "gained_by_changes_of_spin_state_eV": 0.02, "drift_of_the_total_energy_%_of_the_kick": 0.7}, {"kick_eV": 4.088, "outcome": "SiF₃ leaves", "after_fs": 178, "steps_calculated": 121, "highest_rise_of_the_group's_centre_Å": 2.91, "kinetic_energy_along_the_normal_eV": 0.28, "binding_that_remains_eV": 0.1, "spare_eV": 0.15, "gained_by_changes_of_spin_state_eV": 0.04, "drift_of_the_total_energy_%_of_the_kick": 0.6}, {"kick_eV": 4.441, "outcome": "SiF₃ leaves", "after_fs": 144, "steps_calculated": 96, "highest_rise_of_the_group's_centre_Å": 2.91, "kinetic_energy_along_the_normal_eV": 0.77, "binding_that_remains_eV": 0.11, "spare_eV": 0.62, "gained_by_changes_of_spin_state_eV": 0.04, "drift_of_the_total_energy_%_of_the_kick": 0.8}], "the_slowest_flight_that_left": {"about": "In r²SCAN, after the kick of 4.088 eV. The rise, the kinetic energy and the pull are along the normal, for the centre of mass of the kicked atoms with any ligands that hung on them, less any that have broken away. Their moment is that within the PAW spheres, which hold only part of it.", "columns": ["fs", "rise_Å", "kinetic_energy_eV", "the_cell's_potential_energy_eV", "pull_back_eV_per_Å", "moment_μB"], "rows": [[17.8, 0.53, 3.46, 0.59, 1.75, 0.0], [37.3, 1.03, 2.48, 1.41, 1.85, 0.0], [59.8, 1.51, 1.61, 2.1, 1.69, 0.0], [89.8, 2.0, 0.84, 2.84, 1.4, 0.0], [131.8, 2.5, 0.45, 3.29, 0.58, 0.39]], "hardest_pull_eV_per_Å": 2.0, "at_a_rise_of_Å": 0.77, "as_SiF₃_comes_clear": {"angle_from_the_normal_deg": 29, "kinetic_energy_of_its_sideways_motion_eV": 0.08, "kinetic_energy_of_its_rotation_and_vibration_eV": 0.06, "kinetic_energy_of_the_slab_eV": 0.2, "largest_move_of_an_atom_of_the_slab_Å": 0.59}}, "tests_of_the_method": {"The frozen removal energy in r²SCAN on a Γ-centred 3×3 mesh": {"eV": 2.96, "difference_eV": 0.0, "difference_%": 0.0}}, "structure": {"about": "In Å, with atoms counted from 0.", "cell": [[11.067, 0.0, 0.0], [0.0, 11.067, 0.0], [0.0, 0.0, 26.2]], "symbols": ["Si", "Si", "Ge", "Si", "Ge", "Si", "Ge", "Ge", "Ge", "Si", "Ge", "Si", "Si", "Si", "Ge", "Ge", "H", "H", "H", "H", "H", "H", "H", "H", "H", "H", "H", "H", "H", "H", "H", "H", "Si", "Ge", "Ge", "Si", "Ge", "Si", "Si", "Ge", "Si", "Ge", "Si", "Ge", "Si", "Ge", "Ge", "Si", "Ge", "Si", "Si", "Ge", "Si", "Ge", "Ge", "Si", "Ge", "Si", "Ge", "Ge", "Ge", "Si", "Si", "Si", "Si", "Si", "H", "H", "F", "H", "H", "H", "H", "Si", "Si", "Ge", "Ge", "Ge", "Ge", "H", "H", "F", "F", "H", "H", "H"], "positions": [[8.3, 5.533, 2.959], [0.0, 8.3, 2.959], [8.3, 0.0, 2.959], [0.0, 2.767, 2.959], [2.767, 5.533, 2.959], [5.533, 8.3, 2.959], [2.767, 0.0, 2.959], [5.533, 2.767, 2.959], [9.683, 4.15, 4.343], [1.383, 6.917, 4.343], [9.683, 9.683, 4.343], [1.383, 1.383, 4.343], [4.15, 4.15, 4.343], [6.917, 6.917, 4.343], [4.15, 9.683, 4.343], [6.917, 1.383, 4.343], [7.483, 4.721, 2.046], [9.133, 6.326, 2.044], [0.831, 9.102, 2.049], [10.237, 7.505, 2.044], [7.467, 10.225, 2.018], [9.121, 0.841, 2.006], [10.257, 1.954, 2.036], [0.807, 3.582, 2.037], [3.584, 6.371, 2.0], [1.93, 4.685, 2.029], [6.342, 9.119, 2.042], [4.724, 7.488, 2.036], [1.928, 10.234, 2.017], [3.598, 0.842, 2.015], [6.372, 3.599, 2.017], [4.704, 1.916, 2.021], [0.055, 5.527, 5.705], [2.723, 8.29, 5.756], [11.072, 0.025, 5.77], [2.731, 2.79, 5.67], [5.552, 5.529, 5.724], [8.275, 8.295, 5.693], [5.541, 11.046, 5.715], [8.331, 2.754, 5.791], [1.378, 4.129, 7.095], [4.158, 6.922, 7.181], [1.355, 9.675, 7.137], [4.092, 1.351, 7.017], [6.965, 4.189, 7.103], [9.701, 6.929, 7.036], [6.911, 9.665, 7.143], [9.725, 1.401, 7.2], [2.753, 5.477, 8.563], [5.526, 8.302, 8.588], [2.731, 11.018, 8.431], [5.528, 2.779, 8.352], [8.322, 5.589, 8.422], [11.035, 8.316, 8.548], [8.331, 11.082, 8.589], [0.048, 2.774, 8.52], [4.232, 4.078, 9.938], [4.123, 9.749, 9.853], [6.814, 1.43, 9.9], [9.68, 4.218, 9.851], [1.367, 6.905, 9.969], [9.604, 9.608, 9.965], [1.496, 1.399, 9.812], [5.005, 0.458, 11.122], [11.149, 5.414, 11.302], [-2.634, 13.681, 13.25], [10.423, 10.369, 10.937], [12.079, 4.417, 11.898], [-1.84, 12.306, 13.133], [1.909, 9.244, 12.202], [0.64, 11.677, 10.731], [10.433, 6.1, 12.403], [5.371, 0.068, 12.512], [6.92, 6.842, 9.839], [6.05, 5.073, 11.109], [8.097, 8.322, 11.265], [7.768, 3.322, 11.115], [2.79, 8.377, 11.281], [3.294, 2.206, 11.163], [2.862, 2.555, 12.6], [7.053, 9.286, 11.869], [-3.836, 13.424, 14.256], [-1.651, 14.712, 13.959], [3.715, 7.535, 12.185], [8.793, 7.615, 12.436], [5.732, 5.461, 12.511]], "held_atoms": [0, 1, 2, 3, 4, 5, 6, 7, 8, 9, 10, 11, 12, 13, 14, 15, 16, 17, 18, 19, 20, 21, 22, 23, 24, 25, 26, 27, 28, 29, 30, 31], "kicked_atoms": [65, 68, 81, 82], "direction_of_the_kick": [0, 0, 1], "moves_of_over_0.2_Å_by_the_end_of_the_trial_at_4.088_eV": {"Ge 51": [0.13, -0.01, 0.2], "Si 52": [0.0, -0.13, 0.21], "Ge 58": [0.15, 0.07, 0.34], "Ge 59": [-0.09, -0.15, 0.37], "Si 65": [-0.19, 0.26, 2.93], "F 68": [-0.29, 0.38, 3.73], "Si 74": [0.0, -0.03, 0.28], "Ge 76": [0.03, -0.06, 0.58], "F 81": [-0.53, 0.57, 2.28], "F 82": [-0.5, 0.59, 2.7], "H 85": [-0.11, 0.07, 0.21]}}, "run_times": ["r²SCAN relaxation in VASP (86 atoms): 985 s on 32 vCPUs (Intel Xeon).", "single point in VASP (r²SCAN), 7 runs (82 to 86 atoms): 57 to 422 s each on 32 vCPUs (AMD EPYC, Intel Xeon).", "single points of a free atom or molecule in VASP, in several spin states (r²SCAN), 4 runs (4 atoms): 42 to 75 s each on 16 vCPUs (AMD EPYC, Intel Xeon).", "a leg of a r²SCAN trajectory in VASP, 7 runs (86 atoms): 372 to 4,666 s each on 32 vCPUs (AMD EPYC, Intel Xeon).", "single points in VASP (r²SCAN, r²SCAN+rVV10, PBEsol, RPBE), 2 runs (82 to 86 atoms): 231 to 347 s each on 32 vCPUs (AMD EPYC).", "single points of a free atom or molecule in VASP, in several spin states (r²SCAN, r²SCAN+rVV10, PBEsol, RPBE) (4 atoms): 86 s on 16 vCPUs (Intel Xeon).", "r²SCAN single point in VASP, with Bader's charges by critic2 (86 atoms): 108 s on 32 vCPUs (Intel Xeon).", "single points in VASP (r²SCAN, HSE06), 2 runs (82 to 86 atoms): 1,231 to 1,610 s each on 32 vCPUs (AMD EPYC, Intel Xeon).", "single points of a free atom or molecule in VASP, in several spin states (r²SCAN, HSE06) (4 atoms): 65 s on 16 vCPUs (Intel Xeon)."]}